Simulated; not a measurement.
{"formula": "GdRuIrSi2", "space_group": "I-4m2", "property": "Mössbauer parameters", "of": {"nucleus": "99Ru"}, "method": {"name": "r²SCAN", "program": "dft", "known_error": "In our tests its isomer shifts missed 11 measured ones by 0.06 mm/s on average, of a range of 1.9."}, "notes": ["The parameters are for atoms at rest. Velocities are for the γ ray of 89.4 keV. The coupling is eQVzz, for the excited level's tabulated quadrupole moment Q of +231 mb (Stone, IAEA, INDC(NDS)-0833, 2021).", "The hyperfine field rests on the calculated magnetic order, leaves out its orbital and dipolar parts, which can be as large, and isn't given as a value. In our tests on two oxides, with parallel spins, it was 0.9 and 2.9 times the measured one.", "The isomer shift is against Ru metal, from the density at the nucleus by a straight line that is fitted to the measured shifts of 11 sites. Four of those are complex ions, which we calculated in salts of our own choice. We haven't compared this nucleus's calculated couplings with measured ones.", "Spin–orbit coupling is left out, which can move the gradients at and beside Gd and Ir. In our tests it moved some heavy elements' by next to nothing, and Bi's in Bi₂Se₃ by over half.", "The gradients are those of the magnetic state, whose order, uneven filling of the orbitals or slight distortion can give a site a gradient or an asymmetry that the structure's symmetry forbids.", "The remaining notes are on the crystal's structure and ground state.", "r²SCAN can choose the wrong magnetic order in a metal."], "structure": {"cell": {"a": 4.126, "c": 9.769}, "sites": [["Gd", "2a", 0, 0, 0], ["Ru", "2c", 0, 0.5, 0.25], ["Ir", "2d", 0, 0.5, 0.75], ["Si", "4e", 0, 0, 0.3717]], "relaxed_in": "r²SCAN", "starting_structure": "a calculated one from the Open Quantum Materials Database"}, "values": {"sites": {"Ru": {"isomer_shift_mm_per_s": -0.34, "quadrupole_coupling_mm_per_s": 0.08, "Vzz_1e21_V_per_m2": 0.98, "asymmetry": 0.01, "Vzz_axis": "along c", "contact_hyperfine_field_T": null}}}, "ground_state": {"method": "r²SCAN", "program": "dft", "energy_above_hull_meV_per_atom": 0, "magnetic_order": "antiferromagnetic"}, "notes_on_the_results": {"notes": ["At Ru the calculation gives a contact hyperfine field of size 0.5 T.", "By Löwdin's projections, Ru's d orbitals hold 7.55 electrons, and dxy + dx²−y² − (dxz + dyz)/2 − dz² is −0.19, with z along the axis of Vzz. These counts move charge from anions to cations, so they compare only between sites with like neighbours, and to about 0.03 electron. A positive imbalance makes Vzz more positive, but uneven p orbitals, which aren't counted, often outweigh it."]}, "run_times": {"this_property": ["r²SCAN single point with electric field gradients, 2 runs (10 atoms, spin-polarised): 74 s (1,152 k-points) and 2.7 min (2,688 k-points) on 16 vCPUs (AMD EPYC).", "r²SCAN single point (10 atoms, 576 k-points, spin-polarised): 50 s on 16 vCPUs (AMD EPYC).", "Together these used 76 vCPU-minutes."]}}